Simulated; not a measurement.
{"formula": "MnPd4Au4", "space_group": "I4/mmm", "property": "magnetic ground state among collinear orders", "method": {"name": "r²SCAN", "program": "dft", "known_error": "On metals of V to Ni other than oxides and halides in our tests, it told rightly whether a magnet has a net moment or is an antiferromagnet in 82 of 96, made strong magnets' net moments 14% too large on average, and gave moments to 13 of 22 that have no magnetic order. Its competing phases and elements may have used any of our builds. Put on one zero, their energies agreed within 0.13 meV per atom in nine of ten, but about one magnetic run in fifty ended in another state."}, "notes": ["The moments are spins alone, and a site's is that within a sphere whose radius is about 0.4 of its atom's shortest bond.", "The values with spin–orbit coupling rest on a further run, with no atom moved and the spins started along c. All the others leave it out.", "Moments that are too large can reverse the polarisation's sign, as they do in iron.", "In our tests r²SCAN made most magnetic metals' net moments too large, a few by over half. A weak moment can be several times too large, and even a large one may not be real."], "caution": "Some of these results are doubtful; see the notes after them.", "values": {"magnetic_order": "ferromagnetic", "kind_of_order_is_decided_in_this_method": true, "net_moment_μB_per_formula_unit": 4.8, "magnetisation_T": 0.39, "site_moments_μB": {"Mn": 4.3, "Pd": 0.08, "Au": 0.03}, "spin_polarisation_at_fermi_level_percent": -11, "with_spin_orbit": {"sizes_of_spin_moments_μB": {"Mn": 4.29}, "net_spin_moment_μB_per_formula_unit": 4.89}, "without_it_on_the_same_k_points": {"sizes_of_spin_moments_μB": {"Mn": 4.3}, "net_spin_moment_μB_per_formula_unit": 4.92}, "list_of_orders": [{"order": "parallel spins", "energy_meV_per_magnetic_atom": 0}, {"order": "spins opposed in none of the Mn–Mn pairs at 4.05 Å and 3/4 at 6.30 Å", "energy_meV_per_magnetic_atom": 9.2}, {"order": "spins opposed in none of the Mn–Mn pairs at 4.05 Å and half at 6.30 Å", "energy_meV_per_magnetic_atom": 14.3}, {"order": "spins opposed in none of the Mn–Mn pairs at 4.05 Å and all at 6.30 Å", "energy_meV_per_magnetic_atom": 15.0}, {"order": "spins opposed in all of the Mn–Mn pairs at 4.05 Å and half at 6.30 Å", "energy_meV_per_magnetic_atom": 35}]}, "structure": {"cell": {"a": 8.438, "c": 4.049}, "sites": [["Mn", "2a", 0, 0, 0], ["Pd", "8i", 0.3322, 0, 0], ["Au", "8h", 0.3339, 0.3339, 0]], "relaxed_in": "r²SCAN", "starting_structure": "a calculated one from the Alexandria database"}, "ground_state": {"method": "r²SCAN", "program": "dft", "energy_above_hull_meV_per_atom": 14}, "notes_on_the_results": {"notes": ["By their coarse meshes of k-points, the list's energies can be several meV off.", "The polarisation is averaged over about 0.1 eV, and is negative since it favours the minority spin.", "Another structure of this formula, one from Alexandria in space group I4/mmm too but with its atoms arranged differently, lies 10 meV per atom below the crystal.", "This is the lowest state found from five collinear starts. The list's distances and energies, per Mn, are from rougher runs with fewer k-points, on the structure relaxed from parallel spins. With the two compared states relaxed and with the full k-points, the best other state of short period (spins opposed in none of the pairs at 4.05 Å and half at 6.30 Å) lies 13.8 meV per Mn higher. An order that turns over less often, as with two layers up and two down, or unevenly, as with one spin in four, lies closer to parallel spins, at +9.1 meV per Mn with the full k-points, but isn't counted as the best other state."]}}